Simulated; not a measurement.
{"formula": "Pd3B", "space_group": "Imm2", "property": "plasma frequency and Fermi velocity", "method": {"name": "r²SCAN", "program": "The DFT code and BoltzTraP2 26.3.1", "known_error": "In our tests on 28 metals, its plasma frequencies missed the measured ones by 13% in the median and were mostly too high, most of all in the magnets Fe and FeSn, at 1.7 and 2.6 times the measured."}, "notes": ["BoltzTraP2 interpolated the bands from 677 irreducible k-points. The sums over the Fermi surface are at 300 K, without spin–orbit coupling. The plasma frequency is Drude's, unscreened. All electrons are taken to have one mean free path λ, which isn't calculated. Correlations that make electrons heavier are left out."], "structure": {"cell": {"a": 2.833, "b": 7.741, "c": 4.778}, "sites": [["Pd", "2a", 0, 0, 0], ["Pd", "4d", 0, 0.1813, 0.4999], ["B", "2b", 0, 0.5, 0.1677]], "relaxed_in": "r²SCAN", "starting_structure": "a calculated one from the Alexandria database"}, "values": {"plasma_frequency_eV": 5.29, "rms_fermi_velocity_1e5_m_per_s": 6.95, "resistivity_times_mean_free_path_1e-16_ohm_m2": 12.7, "lowest_plasma_frequency_eV": 4.7, "highest_plasma_frequency_eV": 5.7, "resistivity_times_mean_free_path_along_best_axis_1e-16_ohm_m2": 11.1, "resistivity_times_mean_free_path_along_worst_axis_1e-16_ohm_m2": 15.0}, "ground_state": {"method": "r²SCAN", "program": "dft", "energy_above_hull_meV_per_atom": 43, "magnetic_order": "none"}, "notes_on_the_results": {"notes": ["The plasma frequency is 5.70 eV along c, 5.41 along b and 4.70 along a, with a root mean square of 5.29. On their own k-mesh, these sums have 0.29 states per eV and atom at the Fermi level.", "The resistivity times λ is 11.1 × 10⁻¹⁶ Ω m² along c, 12.7 along b and 15.0 along a, with a harmonic mean of 12.7.", "The remaining notes are on the crystal's structure and ground state.", "The crystal lies 43 meV per atom above another structure of this formula, a measured one (COD 1511295) in space group Pnma."]}, "run_times": {"this_property": ["r²SCAN single point with band energies, 3 runs (4 atoms, 864 k-points): from 14 s (bands at 249 k-points) to 25 s (bands at 677 k-points) on 4 vCPUs (AMD EPYC), summing to 55 s.", "BoltzTraP2, band interpolation and Boltzmann transport, 2 runs (4 atoms, 3 bands): 10 s (677 irreducible k-points) and 11 s (249 irreducible k-points) on 4 vCPUs (AMD EPYC).", "Together these used 5.1 vCPU-minutes."]}}